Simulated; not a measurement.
{"formula": "Na2Ti2Sb2O", "space_group": "I4/mmm", "property": "sound speeds, the Debye temperature, and rough estimates of the thermal conductivity", "method": {"name": "Christoffel's equation for sound, starting from the crystal as relaxed in rVV10", "program": "VASP 6.6.1", "run_in": "rVV10", "by_quantity": ["Debye temperature, longitudinal speed of sound, transverse speed of sound: rVV10, from the elastic constants"], "in_general": "The elastic constants, from strained cells in the ground state's own method, give the speeds and the Debye temperature. Cahill's model gives the conductivity of a glass, and Slack's formula a rough one for the crystal, with no scattering calculated and the anharmonicity guessed from Poisson's ratio. In our test on 51 measured crystals, with r²SCAN's elastic constants, Slack's was typically off by a factor of 2.6, either way. The ground state's own program gives the stresses. Our own scripts fit the elastic constants to them, and apply the published formulas.", "caveats": ["The ground state's runs didn't search the filling of the open d or f shell, so a state of lower energy, perhaps with a gap, may have been missed."]}, "values": {"longitudinal_sound_speed_of_a_polycrystal_in_km/s": 4.42, "shear_sound_speed_of_a_polycrystal_in_km/s": 2.4, "Debye_mean_of_the_sound_speeds_in_km/s": 2.64, "highest_sound_speed_in_any_direction_in_km/s": 5.29, "lowest_sound_speed_in_any_direction_in_km/s": 2.13, "acoustic_impedance_of_a_polycrystal_in_MRayl": 20.2, "Debye_temperature_from_the_elastic_constants_in_K": 286, "least_lattice_thermal_conductivity_at_300_K_by_Cahill's_model_in_W/(m_K)": 0.64, "lattice_thermal_conductivity_at_300_K_by_Slack's_formula_in_W/(m_K)": null}, "structure": {"cell": {"a": 4.174, "c": 16.682}, "sites": [["Na", "4e", 0, 0, 0.1827], ["Ti", "4c", 0, 0.5, 0], ["Sb", "4e", 0, 0, 0.3772], ["O", "2a", 0, 0, 0]], "relaxed_in": "rVV10", "starting_structure": "a measured one from the Crystallography Open Database"}, "notes_on_the_results": {"notes": ["Sound, from the elastic constants by VASP's rVV10: in a polycrystal 4.42 km/s lengthwise and 2.40 in shear, from a bulk modulus of 54.1 GPa, a shear modulus of 26.5 GPa and a density of 4.58 g/cm³. Its acoustic impedance is 20.2 MRayl.", "The three waves' speeds in km/s are 4.80, 3.08 and 2.26 along a; 3.63, 2.26 and 2.26 along c. Over all directions they range from 2.13 to 5.29.", "Debye temperature: 286 K, from a mean speed of 2.64 km/s, which is over the single crystal's directions and weights the slowest waves most.", "Cahill's model gives 0.64 W/(m K) at 300 K for the conductivity that its lattice would have as a glass, which is roughly the least that it could have.", "In rVV10 it is a metal, whose electrons carry and scatter heat, so Slack's estimate is left out."]}, "run_times": {"this_calculation": ["The learned potential PET-OMat, finite-difference Hessian to precondition DFT's relaxation, 9 runs (14 atoms): 9 to 11 s each on 4 vCPUs (Intel Xeon), summing to 91 s.", "VASP, rVV10 relaxation in a fixed cell for the elastic constants, 9 runs (14 atoms, 1,008 k-points, spin-polarised): from 2.0 h (2 steps) to 6.7 h (4 steps) on 16 vCPUs, summing to 36 h.", "Together these used 583 vCPU-hours."]}}